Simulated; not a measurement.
{"formula": "Sc2NiIn8", "space_group": "P4/mmm", "property": "relaxed structure and formation energy", "method": {"name": "r²SCAN", "program": "dft", "known_error": "On alloys and other crystals with few anions or none in our tests, it missed measured formation enthalpies by 0.05 eV per atom and volumes by 1.5% on average. Its competing phases and elements may have used any of our builds. Put on one zero, their energies agreed within 0.13 meV per atom in nine of ten, but about one magnetic run in fifty ended in another state."}, "notes": ["A learned potential took the relaxation's first steps, and DFT finished it. No distortion of lower symmetry was looked for, except any that an order of spins or orbitals brings, so the crystal may be unstable against one.", "The hull is built from a list of measured and predicted phases of these elements, in the same method. Most of those were relaxed by a learned potential and then loosely by DFT, which in a few left the potential's cell as it was.", "In our tests the cohesive energies of 22 transition metals missed by 0.4 eV per atom on average, and a compound carries its elements' errors in proportion.", "The states at the Fermi level are averaged over about 0.1 eV.", "A label such as In1 counts that element's sites, in the structure's order.", "The formation energy is relative to hcp Sc (ferromagnetic in r²SCAN, unlike the real metal; the moments lower that metal by about 40 meV per Sc atom), ferromagnetic fcc Ni and tetragonal In.", "Our list of phases has no other structure of this formula, so none was compared."], "structure": {"cell": {"a": 4.506, "c": 11.748}, "sites": [["Sc", "2g", 0, 0, 0.3106], ["Ni", "1a", 0, 0, 0], ["In", "2e", 0, 0.5, 0.5], ["In", "2h", 0.5, 0.5, 0.3083], ["In", "4i", 0, 0.5, 0.1248]], "relaxed_in": "r²SCAN", "before_relaxation": {"source": "a calculated one from the Alexandria database", "space_group": "P4/mmm", "cell": {"a": 4.559, "c": 11.861}, "sites": [["Sc", "2g", 0, 0, 0.3101], ["Ni", "1a", 0, 0, 0], ["In", "2e", 0, 0.5, 0.5], ["In", "2h", 0.5, 0.5, 0.3089], ["In", "4i", 0, 0.5, 0.1254]]}}, "values": {"formation_energy_eV_per_atom": -0.345, "energy_above_hull_meV_per_atom": 6, "cohesive_energy_eV_per_atom": 3.24, "band_gap_eV": 0.0, "states_at_fermi_level_per_eV_per_atom": 0.36, "unenhanced_sommerfeld_coefficient_mJ_per_K2_per_mol_of_atoms": 0.85, "density_g_per_cm3": 7.43, "volume_Å3_per_atom": 21.68, "magnetic_order": "none", "dimensions_of_bonding": 3, "is_polar": false, "nearest_neighbours_Å": {"Ni–In": 2.69, "In–In": 2.93, "Sc–In": 3.14}, "neighbours": {"Sc": "12 In (4 at 3.14, 4 at 3.17 and 4 at 3.19 Å)", "Ni": "8 In at 2.69 Å [cube]", "In1": "4 Sc at 3.17 Å and 8 In at 3.19 Å [cuboctahedron]", "In2": "8 In (4 at 3.12 and 4 at 3.19 Å) and 4 Sc at 3.19 Å [cuboctahedron]", "In3": "2 Ni at 2.69 Å, 7 In (1 at 2.93, 2 at 3.12 and 4 at 3.19 Å) and 2 Sc at 3.14 Å"}, "shortest_distances_of_other_pairs_Å": {"Sc–Ni": 3.65}, "lowest_mixture_of_other_formulas": [{"formula": "ScIn3", "space_group": "Pm-3m", "share_of_atoms": 0.545, "formation_energy_eV_per_atom": -0.396, "structure_is_from": "the Materials Project"}, {"formula": "ScNi2In7", "space_group": "I4/mmm", "share_of_atoms": 0.455, "formation_energy_eV_per_atom": -0.297, "structure_is_from": "our own calculations"}], "energy_above_that_mixture_meV_per_atom": 6}, "notes_on_the_results": {"notes": ["The relaxed crystal is itself among the listed phases, one from Alexandria.", "No lower state came from starting with parallel or opposed spins."]}, "run_times": {"relaxation_and_ground_state": ["The learned potential PET-OMat, first guess at the structure, which DFT may not use (11 atoms): 9 s on 4 vCPUs (Intel Xeon).", "r²SCAN single point, 10 runs: from 6 s (11 atoms, 128 k-points, light settings) to 51 s (22 atoms, 64 k-points, spin-polarised, light settings) on 4 vCPUs, summing to 3.6 min.", "r²SCAN relaxation (11 atoms, 144 k-points, 5 steps): 13 s on 4 vCPUs (AMD EPYC).", "r²SCAN single point with band energies (11 atoms, 196 k-points, bands at 111 k-points): 39 s on 4 vCPUs (Intel Xeon Platinum 8488C).", "Together these used 19 vCPU-minutes."]}}